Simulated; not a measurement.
{"formula": "Cs3Rb3MgCl8", "space_group": "R-3m", "property": "relaxed structure and formation energy", "method": {"name": "r²SCAN+rVV10", "program": "dft"}, "notes": ["A learned potential took the relaxation's first steps, and DFT finished it. No distortion of lower symmetry was looked for, except any that an order of spins or orbitals brings, so the crystal may be unstable against one.", "The hull is built from a list of measured and predicted phases of these elements, in the same method. Most of those were relaxed by a learned potential and then loosely by DFT, which in a few left the potential's cell as it was.", "A label such as Cl1 counts that element's sites, in the structure's order.", "The formation energy is relative to bcc Cs, bcc Rb, hcp Mg and Cl₂ molecules.", "Our list of phases has no other structure of this formula, so none was compared.", "The gap of a halide in r²SCAN+rVV10 is typically 25 to 35% too narrow, by our tests."], "values": {"formation_energy_eV_per_atom": -2.261, "energy_above_hull_meV_per_atom": 60, "cohesive_energy_eV_per_atom": 3.4, "band_gap_eV": 4.85, "gap_is_direct": false, "least_direct_gap_eV": 4.92, "density_g_per_cm3": 2.81, "volume_Å3_per_atom": 37.95, "magnetic_order": "none", "dimensions_of_bonding": 3, "is_polar": false, "nearest_neighbours_Å": {"Mg–Cl": 2.57, "Rb–Cl": 3.21, "Cs–Cl": 3.38}, "neighbours": {"Cs": "6 Cl (2 at 3.38 and 4 at 3.44 Å)", "Rb": "6 Cl (2 at 3.21 and 4 at 3.29 Å) [RbCl₆ octahedron, angles 67 to 113°]", "Mg": "6 Cl at 2.57 Å [MgCl₆ octahedron]", "Cl1": "3 Rb at 3.21 Å and 3 Cs at 3.38 Å", "Cl2": "1 Mg at 2.57 Å, 2 Rb at 3.29 Å and 2 Cs at 3.44 Å"}, "lowest_mixture_of_other_formulas": [{"formula": "RbCl", "space_group": "Pm-3m", "share_of_atoms": 0.4, "formation_energy_eV_per_atom": -2.282, "structure_is_from": "the Materials Project"}, {"formula": "CsMgCl3", "space_group": "P6_3/mmc", "share_of_atoms": 0.333, "formation_energy_eV_per_atom": -2.352, "structure_is_from": "the Materials Project"}, {"formula": "CsCl", "space_group": "Pm-3m", "share_of_atoms": 0.267, "formation_energy_eV_per_atom": -2.341, "structure_is_from": "the Materials Project"}], "energy_above_that_mixture_meV_per_atom": 60}, "structure": {"cell": {"a": 9.154, "c": 23.53}, "sites": [["Cs", "9d", 0.5, 0, 0.5], ["Rb", "9e", 0.5, 0, 0], ["Mg", "3a", 0, 0, 0], ["Cl", "6c", 0, 0, 0.256], ["Cl", "18h", 0.1329, 0.8671, 0.0625]], "relaxed_in": "r²SCAN+rVV10", "before_relaxation": {"source": "a calculated one from the Alexandria database", "space_group": "R-3m", "cell": {"a": 9.379, "c": 23.766}, "sites": [["Cs", "9d", 0.5, 0, 0.5], ["Rb", "9e", 0.5, 0, 0], ["Mg", "3a", 0, 0, 0], ["Cl", "6c", 0, 0, 0.2555], ["Cl", "18h", 0.1318, 0.8682, 0.0625]]}}, "notes_on_the_results": {"notes": ["The RbCl in the mixture lies 5 meV per atom below its usual form, which is in space group Fm-3m (COD 9009736).", "No moments survive from a start with parallel spins.", "The band gap is indirect, from the zone-boundary point k = (0, 0.5, 1) to Γ. The least direct gap lies at Γ. Here k is in the reciprocal axes of the conventional cell."], "on_the_method": {"known_error": "On compounds with a large volume per atom in our tests, it missed measured formation enthalpies by 0.06 eV per atom and volumes by 1.7% on average. Its competing phases and elements may have used any of our builds. Put on one zero, their energies agreed within 0.13 meV per atom in nine of ten, but about one magnetic run in fifty ended in another state."}}, "run_times": {"relaxation_and_ground_state": ["The learned potential PET-MAD, first guess at the structure, which DFT may not use (15 atoms): 14 s on 4 vCPUs (AMD EPYC).", "r²SCAN+rVV10 single point (15 atoms, 16 k-points, spin-polarised): 19 s on 4 vCPUs (Intel Xeon).", "r²SCAN+rVV10 relaxation (15 atoms, 16 k-points, 5 steps): 26 s on 4 vCPUs (Intel Xeon).", "r²SCAN+rVV10 relaxation (15 atoms, 4×4×4 k-mesh, 2 steps): 14 s on 16 vCPUs (Intel Xeon).", "r²SCAN+rVV10 single point with band energies, 2 runs (15 atoms, 16 k-points): 4 s (bands at 30 k-points) and 7 s (bands at 20 k-points) on 16 vCPUs.", "Together these used 11 vCPU-minutes."]}}